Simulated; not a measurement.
{"material": "amorphous Al₀.₇Ga₀.₃O₁.₅ on GaN", "family": "amorphous insulators on GaN and silicon carbide", "design": {"channel": "GaN", "host": "Al", "guest": "Ga", "share": 0.3, "nitrogen": 0}, "what": "one periodic stack of amorphous Al₀.₇Ga₀.₃O₁.₅ and GaN(0001), with two interfaces", "formula": "Al35Ga135H18N120O84", "method": "Quenched from the melt with the learned potential PET-MAD, and partly relaxed in r²SCAN with the channel's inner planes held. The barriers use this stack's line-up, HSE06 edges for the channel, and dielectric-dependent PBE0 edges for the vibrating glass. The channel is two mirrored halves, whose backs are capped with hydrogen and face each other across a gap.", "check_against_measurements": {"summary": "Barriers for holes were compared with 18 photoemission values from three groups, mostly of simple oxides on GaN. A change of insulator within one group's values was 0.63 eV off, against 1.03 eV for predicting no change, but among the metal oxides alone it was hardly better than predicting no change. Barriers for electrons failed the same check (1.6 eV off, no better than no change), and oxynitrides, the interface's own dipole and the other properties are unchecked.", "properties": {"barrier for holes": {"bar": "missed, with an error in a change of 0.63 eV, where 0.5 was allowed and predicting no change gives 1.03", "least_change_taken_as_resolved": "0.65 eV"}}, "failed": {"barrier for electrons": "an error in a change of 1.63 eV, against a bar of 0.50 and 1.60 for predicting no change"}}, "known_limit": "Against 12 measured cases on GaN and SiC, ten of this method's conduction edges were within about 0.8 eV, as often high as low. MgO's was about 3 eV too low, and that of an oxide of Al and Ti 1.5 eV too high. So a change in the barrier for electrons between insulators was no better than predicting none.", "caveats": ["By our own rule, a cell is partly crystallised if its cations' strongest Bragg peak is over half a perfect crystal's. Glassy ones have 0.15 to 0.4 of it, and some lie between.", "The hybrid's gaps of these glasses can miss those of real films by about 2 eV either way. Silica's is 9.9 eV against a measured 8.9 (Afanas'ev and Stesmans, 2000), and MgO's barriers on GaN are 2.3 eV for holes and 0.1 for electrons, against a measured 1.2 and 2.8 (Supardan and colleagues, 2019)."], "against_photoemission": "This very pair wasn't compared. In the check's Al₂O₃ on GaN, the insulator's conduction edge over the channel's valence edge is 0.13 eV above the median of 3 series of measurements (whose values span 0.8 eV), and the barrier for holes is within 0.1 eV of the median of 2 series of measurements (whose values span 0.8 eV). This design may miss by another amount.", "quench_ps": 13.8, "partly_crystallised": false, "strongest_bragg_peak_of_the_cations": 0.408, "barriers_ev": {"electrons": 2.334, "holes": 0.717}, "r2scan_gap_at_one_k_point_ev": 1.413, "largest_force_left_ev_angstrom": 0.053, "structure_from_learned_potential": {"lattice_angstrom": [[9.567, 5.524, 0.0], [-9.567, 5.524, 0.0], [0.0, 0.0, 46.687]], "sites_fractional": [["Ga", 0.994, 0.4972, 0.6009], ["Ga", 0.1672, 0.8316, 0.6025], ["Ga", 0.9901, 0.9963, 0.6028], ["Ga", 0.1617, 0.3295, 0.6005], ["Ga", 0.3274, 0.6595, 0.5989], ["Ga", 0.3215, 0.1605, 0.5991], ["Ga", 0.5035, 0.4968, 0.5988], ["Ga", 0.659, 0.8243, 0.6018], ["Ga", 0.4966, 0.9991, 0.6002], ["Ga", 0.6617, 0.3248, 0.5982], ["Ga", 0.8334, 0.667, 0.6004], ["Ga", 0.8302, 0.1616, 0.6007], ["N", 0.1614, 0.6626, 0.587], ["N", 0.3302, 0.9984, 0.587], ["N", 0.156, 0.161, 0.587], ["N", 0.3332, 0.494, 0.587], ["N", 0.4949, 0.8297, 0.5878], ["N", 0.4931, 0.3246, 0.586], ["N", 0.6675, 0.665, 0.5861], ["N", 0.8243, 0.991, 0.5876], ["N", 0.6638, 0.1603, 0.5857], ["N", 0.8284, 0.4965, 0.5875], ["N", 0.0014, 0.8346, 0.5884], ["N", 0.9965, 0.3325, 0.5872], ["Ga", 0.1656, 0.6665, 0.5453], ["Ga", 0.333, 0.9996, 0.5453], ["Ga", 0.1647, 0.1656, 0.5453], ["Ga", 0.3333, 0.4988, 0.5451], ["Ga", 0.5002, 0.8333, 0.5455], ["Ga", 0.499, 0.332, 0.5446], ["Ga", 0.6673, 0.6672, 0.5449], ["Ga", 0.8324, 0.9985, 0.5458], ["Ga", 0.6666, 0.1654, 0.5446], ["Ga", 0.8331, 0.5, 0.5452], ["Ga", 0.0009, 0.8344, 0.5461], ["Ga", 0.9994, 0.3333, 0.5454], ["N", 0.0, 0.5, 0.5316], ["N", 0.1667, 0.8333, 0.5316], ["N", 0.0, 0.0, 0.5316], ["N", 0.1667, 0.3333, 0.5316], ["N", 0.3333, 0.6667, 0.5316], ["N", 0.3333, 0.1667, 0.5316], ["N", 0.5, 0.5, 0.5316], ["N", 0.6667, 0.8333, 0.5316], ["N", 0.5, 0.0, 0.5316], ["N", 0.6667, 0.3333, 0.5316], ["N", 0.8333, 0.6667, 0.5316], ["N", 0.8333, 0.1667, 0.5316], ["Ga", 0.0, 0.5, 0.4897], ["Ga", 0.1667, 0.8333, 0.4897], ["Ga", 0.0, 0.0, 0.4897], ["Ga", 0.1667, 0.3333, 0.4897], ["Ga", 0.3333, 0.6667, 0.4897], ["Ga", 0.3333, 0.1667, 0.4897], ["Ga", 0.5, 0.5, 0.4897], ["Ga", 0.6667, 0.8333, 0.4897], ["Ga", 0.5, 0.0, 0.4897], ["Ga", 0.6667, 0.3333, 0.4897], ["Ga", 0.8333, 0.6667, 0.4897], ["Ga", 0.8333, 0.1667, 0.4897], ["N", 0.1667, 0.6667, 0.476], ["N", 0.3333, 1.0, 0.476], ["N", 0.1667, 0.1667, 0.476], ["N", 0.3333, 0.5, 0.476], ["N", 0.5, 0.8333, 0.476], ["N", 0.5, 0.3333, 0.476], ["N", 0.6667, 0.6667, 0.476], ["N", 0.8333, 1.0, 0.476], ["N", 0.6667, 0.1667, 0.476], ["N", 0.8333, 0.5, 0.476], ["N", 0.0, 0.8333, 0.476], ["N", 1.0, 0.3333, 0.476], ["Ga", 0.1667, 0.6667, 0.4341], ["Ga", 0.3333, 1.0, 0.4341], ["Ga", 0.1667, 0.1667, 0.4341], ["Ga", 0.3333, 0.5, 0.4341], ["Ga", 0.5, 0.8333, 0.4341], ["Ga", 0.5, 0.3333, 0.4341], ["Ga", 0.6667, 0.6667, 0.4341], ["Ga", 0.8333, 1.0, 0.4341], ["Ga", 0.6667, 0.1667, 0.4341], ["Ga", 0.8333, 0.5, 0.4341], ["Ga", 0.0, 0.8333, 0.4341], ["Ga", 1.0, 0.3333, 0.4341], ["N", 0.0, 0.5, 0.4204], ["N", 0.1667, 0.8333, 0.4204], ["N", 0.0, 0.0, 0.4204], ["N", 0.1667, 0.3333, 0.4204], ["N", 0.3333, 0.6667, 0.4204], ["N", 0.3333, 0.1667, 0.4204], ["N", 0.5, 0.5, 0.4204], ["N", 0.6667, 0.8333, 0.4204], ["N", 0.5, 0.0, 0.4204], ["N", 0.6667, 0.3333, 0.4204], ["N", 0.8333, 0.6667, 0.4204], ["N", 0.8333, 0.1667, 0.4204], ["Ga", 0.0, 0.5, 0.3785], ["Ga", 0.1667, 0.8333, 0.3785], ["Ga", 0.0, 0.0, 0.3785], ["Ga", 0.1667, 0.3333, 0.3785], ["Ga", 0.3333, 0.6667, 0.3785], ["Ga", 0.3333, 0.1667, 0.3785], ["Ga", 0.5, 0.5, 0.3785], ["Ga", 0.6667, 0.8333, 0.3785], ["Ga", 0.5, 0.0, 0.3785], ["Ga", 0.6667, 0.3333, 0.3785], ["Ga", 0.8333, 0.6667, 0.3785], ["Ga", 0.8333, 0.1667, 0.3785], ["N", 0.1667, 0.6667, 0.3647], ["N", 0.3333, 1.0, 0.3647], ["N", 0.1667, 0.1667, 0.3647], ["N", 0.3333, 0.5, 0.3647], ["N", 0.5, 0.8333, 0.3647], ["N", 0.5, 0.3333, 0.3647], ["N", 0.6667, 0.6667, 0.3647], ["N", 0.8333, 1.0, 0.3647], ["N", 0.6667, 0.1667, 0.3647], ["N", 0.8333, 0.5, 0.3647], ["N", 0.0, 0.8333, 0.3647], ["N", 1.0, 0.3333, 0.3647], ["H", 0.3333, 1.0, 0.3429], ["H", 0.1667, 0.1667, 0.3429], ["H", 0.3333, 0.5, 0.3429], ["H", 0.5, 0.8333, 0.3429], ["H", 0.6667, 0.6667, 0.3429], ["H", 0.6667, 0.1667, 0.3429], ["H", 0.8333, 0.5, 0.3429], ["H", 0.0, 0.8333, 0.3429], ["H", 1.0, 0.3333, 0.3429], ["Ga", 0.0031, 0.5007, 0.0016], ["Ga", 0.1755, 0.841, 0.0], ["Ga", 0.0016, 0.9953, 0.999], ["Ga", 0.1666, 0.3336, 0.0006], ["Ga", 0.3372, 0.6613, 0.9986], ["Ga", 0.3408, 0.171, 0.004], ["Ga", 0.5024, 0.4965, 0.0009], ["Ga", 0.6692, 0.8344, 0.0005], ["Ga", 0.5002, 0.9971, 0.0008], ["Ga", 0.6704, 0.3328, 0.0036], ["Ga", 0.8417, 0.6658, 0.9998], ["Ga", 0.8399, 0.1667, 0.9996], ["N", 0.1742, 0.6708, 0.012], ["N", 0.3386, 0.0015, 0.0154], ["N", 0.1664, 0.1649, 0.0126], ["N", 0.3358, 0.498, 0.014], ["N", 0.4999, 0.8295, 0.0136], ["N", 0.5063, 0.3373, 0.0167], ["N", 0.6719, 0.6669, 0.0119], ["N", 0.8378, 0.9993, 0.0135], ["N", 0.6701, 0.1619, 0.0131], ["N", 0.8377, 0.5013, 0.0154], ["N", 0.0053, 0.8336, 0.0139], ["N", 0.0016, 0.3326, 0.0147], ["Ga", 0.1684, 0.6678, 0.055], ["Ga", 0.3338, 0.9993, 0.0565], ["Ga", 0.1657, 0.1663, 0.0554], ["Ga", 0.3338, 0.5001, 0.0557], ["Ga", 0.4996, 0.8324, 0.0555], ["Ga", 0.5009, 0.3344, 0.0572], ["Ga", 0.6677, 0.6666, 0.055], ["Ga", 0.8343, 0.0002, 0.0554], ["Ga", 0.6672, 0.1655, 0.0556], ["Ga", 0.8343, 0.5008, 0.0564], ["Ga", 0.0005, 0.8335, 0.0556], ["Ga", 1.0, 0.333, 0.056], ["N", 0.0, 0.5, 0.0693], ["N", 0.1667, 0.8333, 0.0693], ["N", 0.0, 0.0, 0.0693], ["N", 0.1667, 0.3333, 0.0693], ["N", 0.3333, 0.6667, 0.0693], ["N", 0.3333, 0.1667, 0.0693], ["N", 0.5, 0.5, 0.0693], ["N", 0.6667, 0.8333, 0.0693], ["N", 0.5, 0.0, 0.0693], ["N", 0.6667, 0.3333, 0.0693], ["N", 0.8333, 0.6667, 0.0693], ["N", 0.8333, 0.1667, 0.0693], ["Ga", 0.0, 0.5, 0.1113], ["Ga", 0.1667, 0.8333, 0.1113], ["Ga", 0.0, 0.0, 0.1113], ["Ga", 0.1667, 0.3333, 0.1113], ["Ga", 0.3333, 0.6667, 0.1113], ["Ga", 0.3333, 0.1667, 0.1113], ["Ga", 0.5, 0.5, 0.1113], ["Ga", 0.6667, 0.8333, 0.1113], ["Ga", 0.5, 0.0, 0.1113], ["Ga", 0.6667, 0.3333, 0.1113], ["Ga", 0.8333, 0.6667, 0.1113], ["Ga", 0.8333, 0.1667, 0.1113], ["N", 0.1667, 0.6667, 0.125], ["N", 0.3333, 1.0, 0.125], ["N", 0.1667, 0.1667, 0.125], ["N", 0.3333, 0.5, 0.125], ["N", 0.5, 0.8333, 0.125], ["N", 0.5, 0.3333, 0.125], ["N", 0.6667, 0.6667, 0.125], ["N", 0.8333, 1.0, 0.125], ["N", 0.6667, 0.1667, 0.125], ["N", 0.8333, 0.5, 0.125], ["N", 0.0, 0.8333, 0.125], ["N", 1.0, 0.3333, 0.125], ["Ga", 0.1667, 0.6667, 0.1669], ["Ga", 0.3333, 1.0, 0.1669], ["Ga", 0.1667, 0.1667, 0.1669], ["Ga", 0.3333, 0.5, 0.1669], ["Ga", 0.5, 0.8333, 0.1669], ["Ga", 0.5, 0.3333, 0.1669], ["Ga", 0.6667, 0.6667, 0.1669], ["Ga", 0.8333, 1.0, 0.1669], ["Ga", 0.6667, 0.1667, 0.1669], ["Ga", 0.8333, 0.5, 0.1669], ["Ga", 0.0, 0.8333, 0.1669], ["Ga", 1.0, 0.3333, 0.1669], ["N", 0.0, 0.5, 0.1806], ["N", 0.1667, 0.8333, 0.1806], ["N", 0.0, 0.0, 0.1806], ["N", 0.1667, 0.3333, 0.1806], ["N", 0.3333, 0.6667, 0.1806], ["N", 0.3333, 0.1667, 0.1806], ["N", 0.5, 0.5, 0.1806], ["N", 0.6667, 0.8333, 0.1806], ["N", 0.5, 0.0, 0.1806], ["N", 0.6667, 0.3333, 0.1806], ["N", 0.8333, 0.6667, 0.1806], ["N", 0.8333, 0.1667, 0.1806], ["Ga", 0.0, 0.5, 0.2225], ["Ga", 0.1667, 0.8333, 0.2225], ["Ga", 0.0, 0.0, 0.2225], ["Ga", 0.1667, 0.3333, 0.2225], ["Ga", 0.3333, 0.6667, 0.2225], ["Ga", 0.3333, 0.1667, 0.2225], ["Ga", 0.5, 0.5, 0.2225], ["Ga", 0.6667, 0.8333, 0.2225], ["Ga", 0.5, 0.0, 0.2225], ["Ga", 0.6667, 0.3333, 0.2225], ["Ga", 0.8333, 0.6667, 0.2225], ["Ga", 0.8333, 0.1667, 0.2225], ["N", 0.1667, 0.6667, 0.2362], ["N", 0.3333, 1.0, 0.2362], ["N", 0.1667, 0.1667, 0.2362], ["N", 0.3333, 0.5, 0.2362], ["N", 0.5, 0.8333, 0.2362], ["N", 0.5, 0.3333, 0.2362], ["N", 0.6667, 0.6667, 0.2362], ["N", 0.8333, 1.0, 0.2362], ["N", 0.6667, 0.1667, 0.2362], ["N", 0.8333, 0.5, 0.2362], ["N", 0.0, 0.8333, 0.2362], ["N", 1.0, 0.3333, 0.2362], ["H", 0.3333, 1.0, 0.2581], ["H", 0.1667, 0.1667, 0.2581], ["H", 0.3333, 0.5, 0.2581], ["H", 0.5, 0.8333, 0.2581], ["H", 0.6667, 0.6667, 0.2581], ["H", 0.6667, 0.1667, 0.2581], ["H", 0.8333, 0.5, 0.2581], ["H", 0.0, 0.8333, 0.2581], ["H", 1.0, 0.3333, 0.2581], ["O", 0.213, 0.2779, 0.8032], ["Ga", 0.0709, 0.2911, 0.8213], ["Ga", 0.8726, 0.9506, 0.6786], ["O", 0.9666, 0.9503, 0.959], ["O", 0.0648, 0.0167, 0.6893], ["O", 0.1867, 0.8991, 0.9611], ["O", 0.8907, 0.6684, 0.9611], ["O", 0.5147, 0.8548, 0.9095], ["O", 0.7566, 0.9989, 0.6952], ["O", 0.9814, 0.7589, 0.7878], ["O", 0.1031, 0.4692, 0.8255], ["O", 0.1973, 0.8371, 0.6406], ["Al", 0.1312, 0.8425, 0.8132], ["O", 0.1898, 0.5174, 0.6924], ["Ga", 0.1523, 0.1718, 0.6606], ["O", 0.8598, 0.3731, 0.919], ["O", 0.0427, 0.822, 0.8458], ["Al", 0.3287, 0.6173, 0.7481], ["O", 0.445, 0.1916, 0.9175], ["Ga", 0.276, 0.1849, 0.8291], ["Al", 0.6196, 0.041, 0.767], ["O", 0.4961, 0.003, 0.6408], ["O", 0.6246, 0.5858, 0.8299], ["Ga", 0.1463, 0.4862, 0.6557], ["O", 0.3756, 0.6553, 0.9581], ["Ga", 0.8474, 0.1279, 0.8526], ["O", 0.0417, 0.2152, 0.8588], ["Al", 0.0047, 0.7198, 0.877], ["Al", 0.92, 0.5976, 0.663], ["Al", 0.7501, 0.3174, 0.7677], ["O", 0.4785, 0.4349, 0.7784], ["Al", 0.9188, 0.8188, 0.7585], ["Al", 0.5318, 0.3407, 0.9453], ["O", 0.5003, 0.9675, 0.7407], ["O", 0.7441, 0.6839, 0.7473], ["Al", 0.5552, 0.9002, 0.8283], ["Ga", 0.9976, 0.3446, 0.9419], ["O", 0.5387, 0.4161, 0.8742], ["O", 0.26, 0.0289, 0.8095], ["O", 0.4701, 0.268, 0.8223], ["O", 0.2452, 0.7074, 0.7355], ["Al", 0.6306, 0.4926, 0.7532], ["O", 0.6267, 0.2789, 0.637], ["O", 0.8444, 0.6769, 0.6402], ["O", 0.9983, 0.5122, 0.6419], ["O", 0.3164, 0.1892, 0.6394], ["O", 0.8241, 0.6674, 0.8746], ["O", 0.9859, 0.4837, 0.963], ["Al", 0.4561, 0.1079, 0.81], ["O", 0.875, 0.3882, 0.7974], ["O", 0.6666, 0.3627, 0.7375], ["O", 0.7713, 0.1794, 0.7497], ["Al", 0.9322, 0.4542, 0.8339], ["O", 0.0132, 0.5638, 0.8707], ["O", 0.9789, 0.2521, 0.7079], ["Al", 0.6653, 0.5637, 0.891], ["Al", 0.6513, 0.8639, 0.89], ["O", 0.4745, 0.9957, 0.8314], ["O", 0.3155, 0.6294, 0.6382], ["Ga", 0.8348, 0.9936, 0.9432], ["O", 0.2504, 0.427, 0.7429], ["O", 0.6837, 0.9621, 0.8572], ["O", 0.5317, 0.5016, 0.7248], ["Al", 0.956, 0.4059, 0.8879], ["O", 0.6726, 0.4881, 0.924], ["Al", 0.4025, 0.2787, 0.8906], ["O", 0.897, 0.1383, 0.8134], ["Al", 0.6287, 0.6916, 0.7195], ["O", 0.4614, 0.9596, 0.9609], ["O", 0.4988, 0.5802, 0.6787], ["O", 0.5546, 0.48, 0.6362], ["O", 0.8228, 0.853, 0.8233], ["O", 0.9845, 0.027, 0.6419], ["O", 0.164, 0.3649, 0.9614], ["Al", 0.6627, 0.3495, 0.7005], ["O", 0.8797, 0.1669, 0.96], ["O", 0.7128, 0.473, 0.7844], ["Ga", 0.3604, 0.0401, 0.9451], ["Al", 0.193, 0.3285, 0.8806], ["Ga", 0.0604, 0.6628, 0.7295], ["Al", 0.4658, 0.7007, 0.6607], ["Al", 0.3125, 0.4121, 0.7778], ["O", 0.4881, 0.7195, 0.7302], ["O", 0.8716, 0.5731, 0.8266], ["O", 0.1489, 0.3289, 0.6403], ["O", 0.3184, 0.3639, 0.9109], ["O", 0.595, 0.6811, 0.8853], ["O", 0.3063, 0.9363, 0.6959], ["Ga", 0.1228, 0.8945, 0.6988], ["Al", 0.804, 0.1555, 0.7132], ["O", 0.7561, 0.5025, 0.68], ["O", 0.4943, 0.3069, 0.6859], ["O", 0.7552, 0.7583, 0.6891], ["O", 0.6236, 0.7612, 0.6399], ["O", 0.0535, 0.7954, 0.9104], ["Ga", 0.6692, 0.149, 0.6551], ["Al", 0.344, 0.8927, 0.6617], ["O", 0.4391, 0.7188, 0.8349], ["O", 0.8561, 0.3018, 0.8582], ["O", 0.3027, 0.4569, 0.8554], ["O", 0.4277, 0.8113, 0.6805], ["Al", 0.4982, 0.8306, 0.945], ["Al", 0.8251, 0.9656, 0.7976], ["Al", 0.3974, 0.8454, 0.7168], ["O", 0.3914, 0.1906, 0.9667], ["O", 0.0814, 0.3704, 0.9045], ["Al", 0.9037, 0.5676, 0.7885], ["O", 0.3212, 0.5754, 0.7855], ["O", 0.2581, 0.1943, 0.8679], ["O", 0.2021, 0.7359, 0.8093], ["Al", 0.2668, 0.628, 0.8175], ["O", 0.6626, 0.87, 0.9616], ["O", 0.8164, 0.1558, 0.639], ["Al", 0.6777, 0.6324, 0.6593], ["Al", 0.5781, 0.4387, 0.8094], ["Ga", 0.3335, 0.4698, 0.9431], ["O", 0.2474, 0.2997, 0.6918], ["Ga", 0.8272, 0.4864, 0.9435], ["Al", 0.0184, 0.8276, 0.9438], ["O", 0.938, 0.5317, 0.7526], ["O", 0.6743, 0.3479, 0.9649], ["O", 0.9018, 0.9609, 0.766], ["O", 0.4762, 0.4588, 0.9616], ["O", 0.0404, 0.6961, 0.6901], ["Al", 0.8338, 0.7126, 0.8365], ["Al", 0.1488, 0.3641, 0.7107], ["Al", 0.4253, 0.4149, 0.6965], ["Ga", 0.4854, 0.5889, 0.8526], ["O", 0.0535, 0.8318, 0.735], ["Al", 0.4935, 0.3077, 0.6486], ["O", 0.6474, 0.9414, 0.7942], ["O", 0.5893, 0.169, 0.7841], ["O", 0.7005, 0.215, 0.692], ["O", 0.8148, 0.9694, 0.906]]}, "structure_after_r2scan": {"lattice_angstrom": [[9.567, 5.524, 0.0], [-9.567, 5.524, 0.0], [0.0, 0.0, 46.687]], "sites_fractional": [["Ga", 0.9943, 0.4996, 0.6013], ["Ga", 0.1684, 0.8339, 0.6023], ["Ga", 0.9912, 0.9987, 0.603], ["Ga", 0.1624, 0.3319, 0.6008], ["Ga", 0.3282, 0.6617, 0.5991], ["Ga", 0.3228, 0.1635, 0.5995], ["Ga", 0.5045, 0.4996, 0.599], ["Ga", 0.6596, 0.8268, 0.6017], ["Ga", 0.4975, 0.0017, 0.6004], ["Ga", 0.6624, 0.3269, 0.5985], ["Ga", 0.8338, 0.6694, 0.6005], ["Ga", 0.8307, 0.1638, 0.6011], ["N", 0.162, 0.6642, 0.5871], ["N", 0.3313, 0.0014, 0.587], ["N", 0.1572, 0.1636, 0.5871], ["N", 0.3339, 0.4961, 0.587], ["N", 0.4953, 0.8321, 0.5877], ["N", 0.4943, 0.3274, 0.586], ["N", 0.6682, 0.6673, 0.586], ["N", 0.8254, 0.9936, 0.5876], ["N", 0.6644, 0.1626, 0.5858], ["N", 0.8289, 0.4987, 0.5876], ["N", 0.0021, 0.8368, 0.5883], ["N", 0.997, 0.3347, 0.5874], ["Ga", 0.1657, 0.6666, 0.5455], ["Ga", 0.3331, 0.0001, 0.5454], ["Ga", 0.1648, 0.166, 0.5455], ["Ga", 0.3333, 0.4989, 0.5452], ["Ga", 0.5002, 0.8337, 0.5456], ["Ga", 0.499, 0.3323, 0.5448], ["Ga", 0.6674, 0.6674, 0.545], ["Ga", 0.8324, 0.9988, 0.546], ["Ga", 0.6666, 0.1656, 0.5449], ["Ga", 0.8333, 0.5002, 0.5454], ["Ga", 0.001, 0.8348, 0.5462], ["Ga", 0.9994, 0.3337, 0.5457], ["N", 0.0, 0.5, 0.5316], ["N", 0.1667, 0.8333, 0.5316], ["N", 0.0, 0.0, 0.5316], ["N", 0.1667, 0.3333, 0.5316], ["N", 0.3333, 0.6667, 0.5316], ["N", 0.3333, 0.1667, 0.5316], ["N", 0.5, 0.5, 0.5316], ["N", 0.6667, 0.8333, 0.5316], ["N", 0.5, 0.0, 0.5316], ["N", 0.6667, 0.3333, 0.5316], ["N", 0.8333, 0.6667, 0.5316], ["N", 0.8333, 0.1667, 0.5316], ["Ga", 0.0, 0.5, 0.4897], ["Ga", 0.1667, 0.8333, 0.4897], ["Ga", 0.0, 0.0, 0.4897], ["Ga", 0.1667, 0.3333, 0.4897], ["Ga", 0.3333, 0.6667, 0.4897], ["Ga", 0.3333, 0.1667, 0.4897], ["Ga", 0.5, 0.5, 0.4897], ["Ga", 0.6667, 0.8333, 0.4897], ["Ga", 0.5, 0.0, 0.4897], ["Ga", 0.6667, 0.3333, 0.4897], ["Ga", 0.8333, 0.6667, 0.4897], ["Ga", 0.8333, 0.1667, 0.4897], ["N", 0.1667, 0.6667, 0.476], ["N", 0.3333, 1.0, 0.476], ["N", 0.1667, 0.1667, 0.476], ["N", 0.3333, 0.5, 0.476], ["N", 0.5, 0.8333, 0.476], ["N", 0.5, 0.3333, 0.476], ["N", 0.6667, 0.6667, 0.476], ["N", 0.8333, 1.0, 0.476], ["N", 0.6667, 0.1667, 0.476], ["N", 0.8333, 0.5, 0.476], ["N", 0.0, 0.8333, 0.476], ["N", 1.0, 0.3333, 0.476], ["Ga", 0.1667, 0.6667, 0.4341], ["Ga", 0.3333, 1.0, 0.4341], ["Ga", 0.1667, 0.1667, 0.4341], ["Ga", 0.3333, 0.5, 0.4341], ["Ga", 0.5, 0.8333, 0.4341], ["Ga", 0.5, 0.3333, 0.4341], ["Ga", 0.6667, 0.6667, 0.4341], ["Ga", 0.8333, 1.0, 0.4341], ["Ga", 0.6667, 0.1667, 0.4341], ["Ga", 0.8333, 0.5, 0.4341], ["Ga", 0.0, 0.8333, 0.4341], ["Ga", 1.0, 0.3333, 0.4341], ["N", 0.0, 0.5, 0.4204], ["N", 0.1667, 0.8333, 0.4204], ["N", 0.0, 0.0, 0.4204], ["N", 0.1667, 0.3333, 0.4204], ["N", 0.3333, 0.6667, 0.4204], ["N", 0.3333, 0.1667, 0.4204], ["N", 0.5, 0.5, 0.4204], ["N", 0.6667, 0.8333, 0.4204], ["N", 0.5, 0.0, 0.4204], ["N", 0.6667, 0.3333, 0.4204], ["N", 0.8333, 0.6667, 0.4204], ["N", 0.8333, 0.1667, 0.4204], ["Ga", 0.0, 0.5, 0.3785], ["Ga", 0.1667, 0.8333, 0.3785], ["Ga", 0.0, 0.0, 0.3785], ["Ga", 0.1667, 0.3333, 0.3785], ["Ga", 0.3333, 0.6667, 0.3785], ["Ga", 0.3333, 0.1667, 0.3785], ["Ga", 0.5, 0.5, 0.3785], ["Ga", 0.6667, 0.8333, 0.3785], ["Ga", 0.5, 0.0, 0.3785], ["Ga", 0.6667, 0.3333, 0.3785], ["Ga", 0.8333, 0.6667, 0.3785], ["Ga", 0.8333, 0.1667, 0.3785], ["N", 0.1667, 0.6667, 0.3647], ["N", 0.3333, 1.0, 0.3647], ["N", 0.1667, 0.1667, 0.3647], ["N", 0.3333, 0.5, 0.3647], ["N", 0.5, 0.8333, 0.3647], ["N", 0.5, 0.3333, 0.3647], ["N", 0.6667, 0.6667, 0.3647], ["N", 0.8333, 1.0, 0.3647], ["N", 0.6667, 0.1667, 0.3647], ["N", 0.8333, 0.5, 0.3647], ["N", 0.0, 0.8333, 0.3647], ["N", 1.0, 0.3333, 0.3647], ["H", 0.3333, 1.0, 0.3429], ["H", 0.1667, 0.1667, 0.3429], ["H", 0.3333, 0.5, 0.3429], ["H", 0.5, 0.8333, 0.3429], ["H", 0.6667, 0.6667, 0.3429], ["H", 0.6667, 0.1667, 0.3429], ["H", 0.8333, 0.5, 0.3429], ["H", 0.0, 0.8333, 0.3429], ["H", 1.0, 0.3333, 0.3429], ["Ga", 0.0024, 0.5029, 0.0013], ["Ga", 0.1752, 0.8437, 0.9997], ["Ga", 0.0009, 0.9978, 0.9989], ["Ga", 0.1663, 0.3365, 0.0002], ["Ga", 0.3372, 0.6642, 0.9984], ["Ga", 0.3403, 0.1732, 0.0036], ["Ga", 0.5015, 0.4985, 0.0008], ["Ga", 0.6688, 0.8369, 0.0002], ["Ga", 0.4996, 0.9998, 0.0005], ["Ga", 0.6697, 0.3354, 0.0031], ["Ga", 0.8414, 0.6682, 0.9997], ["Ga", 0.8397, 0.1694, 0.9993], ["N", 0.174, 0.6732, 0.0119], ["N", 0.3383, 0.0039, 0.0153], ["N", 0.1661, 0.1675, 0.0125], ["N", 0.3354, 0.5008, 0.014], ["N", 0.4999, 0.8323, 0.0136], ["N", 0.5059, 0.3394, 0.0166], ["N", 0.6715, 0.6692, 0.0119], ["N", 0.8373, 0.0018, 0.0135], ["N", 0.67, 0.1647, 0.0129], ["N", 0.8373, 0.5034, 0.0153], ["N", 0.0053, 0.8362, 0.0139], ["N", 0.0013, 0.3349, 0.0146], ["Ga", 0.1684, 0.6681, 0.0548], ["Ga", 0.3338, 0.9998, 0.0563], ["Ga", 0.1656, 0.1666, 0.0552], ["Ga", 0.3335, 0.5003, 0.0556], ["Ga", 0.4994, 0.8327, 0.0554], ["Ga", 0.501, 0.3347, 0.0571], ["Ga", 0.6676, 0.6669, 0.0549], ["Ga", 0.8342, 0.0005, 0.0553], ["Ga", 0.6672, 0.1657, 0.0554], ["Ga", 0.8341, 0.5011, 0.0562], ["Ga", 0.0007, 0.8338, 0.0555], ["Ga", 0.9999, 0.3332, 0.0558], ["N", 0.0, 0.5, 0.0693], ["N", 0.1667, 0.8333, 0.0693], ["N", 0.0, 0.0, 0.0693], ["N", 0.1667, 0.3333, 0.0693], ["N", 0.3333, 0.6667, 0.0693], ["N", 0.3333, 0.1667, 0.0693], ["N", 0.5, 0.5, 0.0693], ["N", 0.6667, 0.8333, 0.0693], ["N", 0.5, 0.0, 0.0693], ["N", 0.6667, 0.3333, 0.0693], ["N", 0.8333, 0.6667, 0.0693], ["N", 0.8333, 0.1667, 0.0693], ["Ga", 0.0, 0.5, 0.1113], ["Ga", 0.1667, 0.8333, 0.1113], ["Ga", 0.0, 0.0, 0.1113], ["Ga", 0.1667, 0.3333, 0.1113], ["Ga", 0.3333, 0.6667, 0.1113], ["Ga", 0.3333, 0.1667, 0.1113], ["Ga", 0.5, 0.5, 0.1113], ["Ga", 0.6667, 0.8333, 0.1113], ["Ga", 0.5, 0.0, 0.1113], ["Ga", 0.6667, 0.3333, 0.1113], ["Ga", 0.8333, 0.6667, 0.1113], ["Ga", 0.8333, 0.1667, 0.1113], ["N", 0.1667, 0.6667, 0.125], ["N", 0.3333, 1.0, 0.125], ["N", 0.1667, 0.1667, 0.125], ["N", 0.3333, 0.5, 0.125], ["N", 0.5, 0.8333, 0.125], ["N", 0.5, 0.3333, 0.125], ["N", 0.6667, 0.6667, 0.125], ["N", 0.8333, 1.0, 0.125], ["N", 0.6667, 0.1667, 0.125], ["N", 0.8333, 0.5, 0.125], ["N", 0.0, 0.8333, 0.125], ["N", 1.0, 0.3333, 0.125], ["Ga", 0.1667, 0.6667, 0.1669], ["Ga", 0.3333, 1.0, 0.1669], ["Ga", 0.1667, 0.1667, 0.1669], ["Ga", 0.3333, 0.5, 0.1669], ["Ga", 0.5, 0.8333, 0.1669], ["Ga", 0.5, 0.3333, 0.1669], ["Ga", 0.6667, 0.6667, 0.1669], ["Ga", 0.8333, 1.0, 0.1669], ["Ga", 0.6667, 0.1667, 0.1669], ["Ga", 0.8333, 0.5, 0.1669], ["Ga", 0.0, 0.8333, 0.1669], ["Ga", 1.0, 0.3333, 0.1669], ["N", 0.0, 0.5, 0.1806], ["N", 0.1667, 0.8333, 0.1806], ["N", 0.0, 0.0, 0.1806], ["N", 0.1667, 0.3333, 0.1806], ["N", 0.3333, 0.6667, 0.1806], ["N", 0.3333, 0.1667, 0.1806], ["N", 0.5, 0.5, 0.1806], ["N", 0.6667, 0.8333, 0.1806], ["N", 0.5, 0.0, 0.1806], ["N", 0.6667, 0.3333, 0.1806], ["N", 0.8333, 0.6667, 0.1806], ["N", 0.8333, 0.1667, 0.1806], ["Ga", 0.0, 0.5, 0.2225], ["Ga", 0.1667, 0.8333, 0.2225], ["Ga", 0.0, 0.0, 0.2225], ["Ga", 0.1667, 0.3333, 0.2225], ["Ga", 0.3333, 0.6667, 0.2225], ["Ga", 0.3333, 0.1667, 0.2225], ["Ga", 0.5, 0.5, 0.2225], ["Ga", 0.6667, 0.8333, 0.2225], ["Ga", 0.5, 0.0, 0.2225], ["Ga", 0.6667, 0.3333, 0.2225], ["Ga", 0.8333, 0.6667, 0.2225], ["Ga", 0.8333, 0.1667, 0.2225], ["N", 0.1667, 0.6667, 0.2362], ["N", 0.3333, 1.0, 0.2362], ["N", 0.1667, 0.1667, 0.2362], ["N", 0.3333, 0.5, 0.2362], ["N", 0.5, 0.8333, 0.2362], ["N", 0.5, 0.3333, 0.2362], ["N", 0.6667, 0.6667, 0.2362], ["N", 0.8333, 1.0, 0.2362], ["N", 0.6667, 0.1667, 0.2362], ["N", 0.8333, 0.5, 0.2362], ["N", 0.0, 0.8333, 0.2362], ["N", 1.0, 0.3333, 0.2362], ["H", 0.3333, 1.0, 0.2581], ["H", 0.1667, 0.1667, 0.2581], ["H", 0.3333, 0.5, 0.2581], ["H", 0.5, 0.8333, 0.2581], ["H", 0.6667, 0.6667, 0.2581], ["H", 0.6667, 0.1667, 0.2581], ["H", 0.8333, 0.5, 0.2581], ["H", 0.0, 0.8333, 0.2581], ["H", 1.0, 0.3333, 0.2581], ["O", 0.211, 0.2904, 0.8034], ["Ga", 0.0686, 0.3049, 0.8212], ["Ga", 0.8731, 0.9602, 0.6789], ["O", 0.966, 0.9557, 0.959], ["O", 0.0652, 0.0264, 0.6896], ["O", 0.1866, 0.9041, 0.961], ["O", 0.8908, 0.674, 0.9611], ["O", 0.5155, 0.8658, 0.9096], ["O", 0.7556, 0.0084, 0.6952], ["O", 0.9785, 0.7724, 0.7883], ["O", 0.1024, 0.4833, 0.8261], ["O", 0.1986, 0.8421, 0.6404], ["Al", 0.1287, 0.8558, 0.8135], ["O", 0.1889, 0.5233, 0.6927], ["Ga", 0.1534, 0.1787, 0.6608], ["O", 0.8562, 0.3763, 0.9189], ["O", 0.0412, 0.8333, 0.8461], ["Al", 0.3273, 0.626, 0.7477], ["O", 0.444, 0.1969, 0.9171], ["Ga", 0.2733, 0.1975, 0.8291], ["Al", 0.618, 0.0537, 0.767], ["O", 0.4969, 0.0088, 0.6409], ["O", 0.6227, 0.5995, 0.8303], ["Ga", 0.1466, 0.4923, 0.656], ["O", 0.376, 0.6611, 0.9581], ["Ga", 0.8468, 0.1367, 0.8522], ["O", 0.042, 0.2254, 0.8584], ["Al", 0.0022, 0.7295, 0.877], ["Al", 0.9217, 0.6068, 0.6634], ["Al", 0.7492, 0.3302, 0.7683], ["O", 0.4783, 0.4494, 0.7788], ["Al", 0.9185, 0.8321, 0.7587], ["Al", 0.53, 0.3464, 0.9449], ["O", 0.5033, 0.979, 0.7401], ["O", 0.7448, 0.6967, 0.7474], ["Al", 0.5528, 0.9131, 0.8282], ["Ga", 0.9955, 0.3492, 0.9415], ["O", 0.5435, 0.4201, 0.8744], ["O", 0.2574, 0.0416, 0.8096], ["O", 0.4675, 0.2803, 0.8223], ["O", 0.2461, 0.7182, 0.7352], ["Al", 0.6307, 0.5053, 0.7536], ["O", 0.6268, 0.2835, 0.6373], ["O", 0.8456, 0.6836, 0.6401], ["O", 0.9989, 0.5197, 0.6422], ["O", 0.3182, 0.1974, 0.6395], ["O", 0.8222, 0.6804, 0.875], ["O", 0.9834, 0.4871, 0.9629], ["Al", 0.4535, 0.1204, 0.8101], ["O", 0.8737, 0.4009, 0.7978], ["O", 0.6675, 0.3756, 0.7379], ["O", 0.7706, 0.192, 0.7501], ["Al", 0.9293, 0.4657, 0.8343], ["O", 0.0082, 0.5721, 0.8713], ["O", 0.9787, 0.2577, 0.7084], ["Al", 0.6625, 0.5719, 0.8908], ["Al", 0.6502, 0.873, 0.8897], ["O", 0.4724, 0.0083, 0.8313], ["O", 0.3162, 0.634, 0.6383], ["Ga", 0.8339, 0.9982, 0.9429], ["O", 0.2509, 0.4361, 0.7429], ["O", 0.6807, 0.9723, 0.8572], ["O", 0.5323, 0.5126, 0.7251], ["Al", 0.9542, 0.4134, 0.8879], ["O", 0.6709, 0.4974, 0.9242], ["Al", 0.4033, 0.286, 0.8902], ["O", 0.8956, 0.1508, 0.8131], ["Al", 0.6293, 0.7023, 0.7196], ["O", 0.461, 0.9646, 0.9608], ["O", 0.4995, 0.5865, 0.6785], ["O", 0.5575, 0.4862, 0.6362], ["O", 0.8233, 0.8679, 0.8236], ["O", 0.9855, 0.0335, 0.6417], ["O", 0.1629, 0.3706, 0.9613], ["Al", 0.6646, 0.3604, 0.701], ["O", 0.8786, 0.171, 0.9598], ["O", 0.7117, 0.4857, 0.7849], ["Ga", 0.3603, 0.0452, 0.9443], ["Al", 0.193, 0.3359, 0.8804], ["Ga", 0.0618, 0.6771, 0.7303], ["Al", 0.4667, 0.707, 0.6608], ["Al", 0.311, 0.423, 0.778], ["O", 0.4869, 0.7292, 0.7298], ["O", 0.8694, 0.5856, 0.827], ["O", 0.148, 0.3343, 0.6404], ["O", 0.319, 0.371, 0.9108], ["O", 0.5907, 0.6888, 0.8853], ["O", 0.3076, 0.9451, 0.6957], ["Ga", 0.1254, 0.9059, 0.6993], ["Al", 0.8037, 0.1642, 0.7139], ["O", 0.7563, 0.5123, 0.68], ["O", 0.496, 0.316, 0.6864], ["O", 0.755, 0.7675, 0.689], ["O", 0.6234, 0.766, 0.6397], ["O", 0.0538, 0.8049, 0.9104], ["Ga", 0.67, 0.1544, 0.6559], ["Al", 0.3442, 0.8993, 0.6618], ["O", 0.4339, 0.7314, 0.8345], ["O", 0.8554, 0.3109, 0.8581], ["O", 0.3036, 0.4652, 0.8557], ["O", 0.4279, 0.8177, 0.6803], ["Al", 0.498, 0.8362, 0.9448], ["Al", 0.8235, 0.9779, 0.7975], ["Al", 0.4015, 0.8535, 0.7167], ["O", 0.391, 0.194, 0.9665], ["O", 0.0811, 0.3783, 0.9044], ["Al", 0.9024, 0.5813, 0.7889], ["O", 0.3171, 0.5857, 0.7852], ["O", 0.2567, 0.2032, 0.868], ["O", 0.2001, 0.7505, 0.8085], ["Al", 0.2629, 0.6418, 0.8166], ["O", 0.6621, 0.8738, 0.9615], ["O", 0.8167, 0.162, 0.6392], ["Al", 0.6797, 0.639, 0.6597], ["Al", 0.5769, 0.4519, 0.8099], ["Ga", 0.3321, 0.4755, 0.9428], ["O", 0.2485, 0.308, 0.6918], ["Ga", 0.8246, 0.4919, 0.9429], ["Al", 0.0181, 0.8336, 0.9439], ["O", 0.9381, 0.5469, 0.7533], ["O", 0.6724, 0.3542, 0.9647], ["O", 0.9004, 0.9738, 0.7659], ["O", 0.4724, 0.4612, 0.9618], ["O", 0.0401, 0.7068, 0.6906], ["Al", 0.8335, 0.7273, 0.8369], ["Al", 0.1486, 0.3702, 0.711], ["Al", 0.426, 0.4233, 0.697], ["Ga", 0.482, 0.6043, 0.852], ["O", 0.0557, 0.8464, 0.7356], ["Al", 0.4954, 0.3147, 0.6492], ["O", 0.6456, 0.9535, 0.7943], ["O", 0.586, 0.1807, 0.784], ["O", 0.7033, 0.2265, 0.6924], ["O", 0.8145, 0.9765, 0.9056]]}, "definitions": "The barrier for holes is the channel's valence edge less the insulator's, and that for electrons is the insulator's conduction edge less the channel's. By our own rule, the glass's valence edge passes over one filled level for every 20 anions, which in oxides usually puts it 0.2 to 0.7 eV under the highest, and with nitrogen can put it further. Its conduction edge passes over up to as many empty levels that are spread over fewer than ten atoms.", "run_times": ["r²SCAN and HSE06 on the channel's crystal (4 atoms): 11 s on 16 vCPUs (Intel Xeon).", "melt, quench and vibrations of the glass with PET-MAD, 6 runs (125 atoms): 1,809 to 3,033 s each on 4 vCPUs (AMD EPYC, Intel Xeon).", "r²SCAN relaxation of the glass in the DFT code, 6 runs (125 atoms): 130 to 569 s each on 16 vCPUs (AMD EPYC).", "levels of the glass in the DFT code, once with HSE06 and twice with dielectric-dependent PBE0, 6 runs (125 atoms): 205 to 572 s each on 16 vCPUs (AMD EPYC, Intel Xeon).", "melt and quench of the insulator on the channel with PET-MAD, 10 runs (302 atoms): 811 to 1,834 s each on 16 vCPUs (AMD EPYC, Intel Xeon).", "r²SCAN relaxation of the stack in the DFT code, 10 runs (392 atoms): 321 to 661 s each on 16 vCPUs (AMD EPYC, Intel Xeon)."]}